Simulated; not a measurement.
{"formula": "Cd3ZnO4", "space_group": "Pmn2_1", "property": "surface energy and band edges", "of": {"face": "(1 1 0)", "termination": "ZnO, with CdO at 0.41 Å beneath it as cut"}, "method": {"name": "r²SCAN on a slab, with HSE06 for the band edges that are marked so", "program": "dft", "known_error": "In our tests on ten faces, ionisation energies were on average 0.4 eV off in HSE06 and 0.8 in r²SCAN, and up to 1.1 and 1.7 too low (MgO), and seven faces' affinities 0.3 and 0.4 eV off on average, and up to 0.9 and 1.2; the surface energy is untested."}, "notes": ["The cut breaks 7.7 Cd–O (2.18 to 2.20 Å) and 3.8 Zn–O (1.98 Å) bonds per nm², for the two new faces together.", "The slab is bare and stoichiometric. A learned potential (PET-OMat) chose its cut and starting positions, from which r²SCAN relaxed it, with its middle held. A reconstruction may have been missed.", "The remaining notes are on the crystal's structure and ground state.", "The gap of an oxide of Zn, Cd, In or tetravalent Sn in r²SCAN is often half the real one."], "values": {"surface_energy_J_per_m2": 0.99, "ionisation_energy_eV": 6.06, "electron_affinity_eV": 5.79, "ionisation_energy_hse06_eV": 6.76, "electron_affinity_hse06_eV": 5.46, "gap_at_face_eV": 0.27, "tensile_surface_stress_averaged_over_directions_N_per_m": -0.6, "outer_atoms_move_out_from_slab_middle_A": {"Zn": -0.38, "O": 0.06}}, "structure": {"cell": {"a": 7.052, "b": 6.117, "c": 5.57}, "sites": [["Cd", "2a", 0, 0.1581, 0], ["Cd", "4b", 0.2477, 0.3307, 0.498], ["Zn", "2a", 0, 0.8292, 0.4963], ["O", "2a", 0, 0.1361, 0.6028], ["O", "2a", 0, 0.8259, 0.1433], ["O", "4b", 0.233, 0.6771, 0.6003]], "relaxed_in": "r²SCAN", "starting_structure": "a calculated one from the Alexandria database", "slab": {"atoms": 80, "thickness_A": 23.1, "surface_cell": {"a": 5.57, "b": 9.34, "gamma": 90.0}}}, "ground_state": {"method": "r²SCAN", "program": "dft", "energy_above_hull_meV_per_atom": 62, "magnetic_order": "none"}, "notes_on_the_results": {"notes": ["Another cut of this face gives 0.98 J/m²."]}, "run_times": {"this_property": ["The learned potential PET-OMat, first guess at the structure, which DFT may not use (16 atoms): 9 s on 4 vCPUs (AMD EPYC).", "The learned potential PET-OMat, screening and relaxations of candidate slabs, 4 runs (at most 128 atoms): from 64 s (1 face) to 11 min (13 faces) on 16 vCPUs (AMD EPYC), summing to 17 min.", "r²SCAN relaxation in a fixed cell, 4 runs (cell with vacuum): from 61 s (32 atoms, 16 k-points, 5 steps) to 2.7 min (48 atoms, 12 k-points, 4 steps) on 4 vCPUs (Intel Xeon), summing to 7.4 min.", "r²SCAN relaxation in a fixed cell (48 atoms, 12 k-points, cell with vacuum, 4 steps): 44 s on 16 vCPUs (Intel Xeon).", "r²SCAN single point, 8 runs: from 21 s (16 atoms, 150 k-points) to 3.5 min (48 atoms, 18 k-points, cell with vacuum) on 4 vCPUs, summing to 11 min.", "r²SCAN relaxation in a fixed cell, 5 runs (cell with vacuum): from 35 s (48 atoms, 16 k-points, 5 steps) to 88 s (80 atoms, 12 k-points, 4 steps) on 16 vCPUs (AMD EPYC), summing to 4.7 min.", "r²SCAN single point, 6 runs (cell with vacuum): from 30 s (48 atoms, 24 k-points) to 92 s (48 atoms, 30 k-points) on 16 vCPUs, summing to 5.7 min.", "r²SCAN single point, 5 runs (cell with vacuum): from 29 s (32 atoms, 9 k-points) to 50 s (48 atoms, 6 k-points) on 4 vCPUs (AMD EPYC), summing to 3.3 min.", "r²SCAN single point with band energies, 5 runs (cell with vacuum): from 60 s (48 atoms, 24 k-points, bands at 22 k-points) to 2.5 min (80 atoms, 18 k-points, bands at 18 k-points) on 16 vCPUs (AMD EPYC), summing to 8.1 min.", "r²SCAN single point with band energies, 2 runs (16 atoms, bands at 1 k-point): 18 s (64 k-points) and 21 s (72 k-points) on 4 vCPUs (AMD EPYC).", "HSE06 single point (16 atoms, 64 k-points): 25 s on 16 vCPUs (AMD EPYC).", "HSE06 single point, 5 runs (cell with vacuum): from 51 s (32 atoms, 9 k-points) to 85 s (48 atoms, 6 k-points) on 16 vCPUs (AMD EPYC), summing to 5.7 min.", "Together these used 13 vCPU-hours.", "These runs were for 5 cuts of its faces together."]}}